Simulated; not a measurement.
{"formula": "Li2SrPbSb2", "space_group": "P-3m1", "property": "spin–orbit splittings at the band edges", "method": {"name": "r²SCAN with spin–orbit coupling", "program": "dft", "known_error": "In our tests on 11 semiconductors with no atom heavier than tellurium, r²SCAN's split-off energies were typically 5% under the measured ones (in Carrier and Wei, arXiv:cond-mat/0403409), while its gaps are usually too narrow, and its spin splittings have had only one test against measurement (Sakano et al., arXiv:1205.3005)."}, "notes": ["The bands, and so the gap, were made self-consistent with spin–orbit coupling, with no atom moved.", "The crystal has an inversion, which with time reversal keeps every level twofold, so no band's spins are split.", "Coordinates of k are in the reciprocal axes of the conventional cell.", "The remaining notes are on the crystal's structure and ground state.", "The ground state's two gaps alone don't show whether spin–orbit coupling has inverted the bands.", "Without spin–orbit coupling, the gap in r²SCAN+rVV10 of a compound of Pb, Bi or Po can be far wider than the real one, as it is in PbTe and Bi₂Te₃.", "With spin–orbit coupling a gap in r²SCAN+rVV10 is usually too narrow, unless the bands are inverted, so it needn't be nearer the real one than the gap without."], "caution": "Some of these results are doubtful; see the notes after them.", "structure": {"cell": {"a": 4.834, "c": 7.813}, "sites": [["Li", "2d", "1/3", "2/3", 0.3387], ["Sr", "1a", 0, 0, 0], ["Pb", "1b", 0, 0, 0.5], ["Sb", "2d", "1/3", "2/3", 0.7454]], "relaxed_in": "r²SCAN+rVV10", "starting_structure": "a calculated one from the Alexandria database"}, "values": {"r²SCAN_gap_without_the_coupling_eV": 0.82, "r²SCAN_gap_with_the_coupling_eV": 0.19, "valence_top_at": "near k = (0.08, 0.08, 0)", "conduction_bottom_at": "A", "valence_spin_splitting_meV": 0, "valence_spin_splitting_coefficient_α_eV_Å": 0, "conduction_spin_splitting_meV": 0, "conduction_spin_splitting_coefficient_α_eV_Å": 0}, "ground_state": {"method": "r²SCAN+rVV10", "program": "dft", "energy_above_hull_meV_per_atom": 10, "magnetic_order": "none"}, "notes_on_the_results": {"notes": ["In so narrow a gap the coupling may have inverted the bands, which this calculation doesn't check.", "Without the coupling, neither edge is a threefold level that lies clear of the other bands, so no split-off energy is given."]}, "run_times": {"this_property": ["r²SCAN single point, 2 runs (6 atoms): 5 s (75 k-points) and 6 s (288 k-points) on 4 vCPUs (AMD EPYC).", "r²SCAN single point with band energies, 4 runs (6 atoms, 196 k-points): from 6 s (bands at 21 k-points) to 10 s (bands at 52 k-points) on 4 vCPUs (AMD EPYC), summing to 31 s.", "r²SCAN+SOC single point with band energies (6 atoms, 144 k-points, with a search for the band edges over many further k-points): 7 s on 16 vCPUs (AMD EPYC).", "Together these used 4.7 vCPU-minutes."]}}